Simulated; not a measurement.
{"formula": "AmS", "space_group": "Fm-3m", "property": "plasma frequency and Fermi velocity", "method": {"name": "r²SCAN", "program": "The DFT code and BoltzTraP2 26.3.1", "known_error": "In our tests on 28 metals, its plasma frequencies missed the measured ones by 13% in the median and were mostly too high, most of all in the magnets Fe and FeSn, at 1.7 and 2.6 times the measured."}, "notes": ["BoltzTraP2 interpolated the bands from 145 irreducible k-points. The sums over the Fermi surface are at 300 K, without spin–orbit coupling. The plasma frequency is Drude's, unscreened. All electrons are taken to have one mean free path λ, which isn't calculated. Correlations that make electrons heavier are left out.", "In reality an actinide's 5f bands are much changed by spin–orbit coupling and by correlation, which are left out, so these figures are only a rough guide wherever those bands reach the Fermi level.", "These are the figures of the magnetic order that is given, and can change much with that order.", "The remaining notes are on the crystal's structure and ground state.", "Nearly all the compounds of Am from which the hull is built are copies of like elements' compounds, so a missing competing phase is likelier than usual.", "A partly filled 5f shell has several states in r²SCAN, and a calculation can end in one that is up to 0.1 eV per atom above the lowest, with another gap and another ranking of the magnetic orders. In our tests, r²SCAN's volumes for metals with moments on americium ran from 4 to 15% too large. In our tests against measurement, r²SCAN bound trivalent americium too weakly, by about 0.8 eV for each Am atom, and tetravalent by 0.4. So it can make americium divalent where it really isn't.", "The ground state's moments on americium are the spins alone, without the orbital moments that spin–orbit coupling brings. In trivalent americium, the usual kind, the orbital moment cancels the spin, so americium may really have no moment.", "DFT can miss strong correlation in the 5f bands of americium, so the real states at the Fermi level may be quite different.", "r²SCAN can give a metal moments that are too large, or that the real one lacks, and can choose the wrong order."], "values": {"plasma_frequency_eV": 1.77, "rms_fermi_velocity_1e5_m_per_s": 2.94, "resistivity_times_mean_free_path_1e-16_ohm_m2": 53.4, "spin_polarisation_of_current_percent": -4}, "structure": {"cell": {"a": 5.788}, "sites": [["Am", "4a", 0, 0, 0], ["S", "4b", 0.5, 0.5, 0.5]], "relaxed_in": "r²SCAN", "starting_structure": "a guess, made by putting other elements into another crystal's structure, with its cell estimated from like compounds, by learned potentials and a fit to DFT's volumes"}, "ground_state": {"method": "r²SCAN", "program": "dft", "energy_above_hull_meV_per_atom": 0, "magnetic_order": "ferromagnetic"}, "notes_on_the_results": {"notes": ["The mean plasma frequency is 1.22 eV for the majority spin and 1.27 eV for the minority spin, which add in squares. In these sums the two spins have 0.27 and 0.06 states per eV and atom, with root-mean-square velocities of 2.26 and 4.93 × 10⁵ m/s. With one relaxation time, the current's spin polarisation is 4%, in favour of the minority spin.", "The remaining notes are on the crystal's structure and ground state.", "Spin–orbit coupling takes the ground state's density of states at the Fermi level from 0.33 to 0.42 per eV per atom."]}, "run_times": {"this_property": ["r²SCAN single point with band energies, 3 runs (2 atoms, 16×16×16 k-mesh, spin-polarised): from 18 s (bands at 56 k-points) to 26 s (bands at 145 k-points) on 4 vCPUs (Intel Xeon), summing to 68 s.", "BoltzTraP2, band interpolation and Boltzmann transport, 2 runs (2 atoms, 5 bands): 10 s (56 irreducible k-points) and 10 s (145 irreducible k-points) on 4 vCPUs (Intel Xeon).", "Together these used 5.9 vCPU-minutes."]}}